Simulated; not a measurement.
{"formula": "PbSe", "space_group": "Fm-3m", "property": "band gap under pressure", "method": {"name": "r²SCAN+rVV10, from cells of slightly less and more volume with the shape and atoms relaxed, at 0 K", "program": "dft", "known_error": "In our tests of r²SCAN on nine mostly stiff crystals without moments, the gap's dE/d ln V was on average 1.0 eV from the measured one and its dE/dP 7 meV per GPa, though a soft crystal's error per GPa can be many times that."}, "notes": ["The remaining notes are on the crystal's structure and ground state.", "Without spin–orbit coupling, the gap in r²SCAN+rVV10 of a compound of Pb, Bi or Po can be far wider than the real one, as it is in PbTe and Bi₂Te₃.", "With spin–orbit coupling a gap in r²SCAN+rVV10 is usually too narrow, so it needn't be nearer the real one than the gap without."], "caution": "Some of these results are doubtful; see the notes after them.", "values": {"gap_slope_with_pressure_meV_per_GPa": -63.0, "gap_slope_with_log_volume_eV": 3.41, "least_direct_gap_slope_with_log_volume_eV": 3.41, "hydrostatic_bulk_modulus_GPa": 54.2}, "measured": ["The measured bulk modulus is 47.9 GPa, at 298 K, by neutron diffraction under pressure, on a powder (Knight et al., 2022).", "Another published value of the bulk modulus is 54.1 GPa, at 300 K (quoted by Zhang et al., Physical Review B, 2009).", "A bulk modulus that is fitted to volumes under pressure depends on how fast the fit lets it rise with pressure, and can be off by several per cent. At room temperature it also tends to lie below its value at 0 K.", "Crystals usually soften as they warm, so a modulus that is measured at room temperature tends to lie below the true one at 0 K.", "Measured: bulk modulus 54 GPa (cubic, from single-crystal elastic constants).", "Measured: bulk modulus 50 GPa.", "Measured: bulk modulus 54 GPa (clausthalite).", "Measured: pressure slope of the gap -86 meV/GPa (300 K, direct gap).", "Measured: pressure slope of the gap -91 meV/GPa (295 K, direct gap, optical absorption edge)."], "structure": {"cell": {"a": 6.14}, "sites": [["Pb", "4a", 0, 0, 0], ["Se", "4b", 0.5, 0.5, 0.5]], "relaxed_in": "r²SCAN+rVV10", "starting_structure": "a guess, made by putting other elements into a known structure and scaling its cell"}, "ground_state": {"method": "r²SCAN+rVV10", "program": "dft", "energy_above_hull_meV_per_atom": 0, "band_gap_eV": 0.56, "band_gap_with_spin_orbit_eV": 0.0, "magnetic_order": "none"}, "notes_on_the_results": {"notes": ["With 2% less and more volume (steps of 0.02 in ln V), and the shape and atoms relaxed, the pressure changes by +1.13 and −1.04 GPa, which is a bulk modulus of 54.2 GPa.", "The r²SCAN+rVV10 gap changes by −71 meV when squeezed and by +65 meV when stretched, so dE/d ln V is 3.41 eV and dE/dP is −63.0 meV per GPa.", "The gap stays direct, so the least direct gap has nearly the same slope.", "Spin–orbit coupling closes the gap in r²SCAN+rVV10, so these values, which leave it out, may be far off.", "The remaining notes are on the crystal's structure and ground state.", "The crystal's relaxation began in space group R3m with 2 atoms in the primitive cell, and ended within 0.03 Å of the higher symmetry of space group Fm-3m.", "The crystal's strongest bonds, judged by their lengths, formed layers before its relaxation, and now form a three-dimensional network.", "An estimate puts this formula's other structure higher. It rests on a stored DFT result in the DFT code's r²SCAN+rVV10."]}, "run_times": {"this_property": ["r²SCAN+rVV10 relaxation in a fixed cell, 5 runs (2 atoms, 9×9×9 k-mesh, 1 step): 6 to 7 s each on 4 vCPUs (AMD EPYC), summing to 34 s.", "r²SCAN+rVV10 single point with band energies, 3 runs (2 atoms, 7×7×7 k-mesh, bands at 62 k-points): 4 to 5 s each on 4 vCPUs (AMD EPYC), summing to 13 s.", "Together these used 3.1 vCPU-minutes."]}}